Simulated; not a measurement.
{"formula": "YHfNi2As2", "space_group": "P6_3/mmc", "property": "relaxed structure and formation energy", "method": {"name": "r²SCAN", "program": "dft", "known_error": "On compounds other than oxides and halides in our tests, it missed measured formation enthalpies by 0.06 eV per atom and volumes by 1.6% on average. Its competing phases and elements may have used any of our builds. Put on one zero, their energies agreed within 0.13 meV per atom in nine of ten, but about one magnetic run in fifty ended in another state."}, "notes": ["A learned potential took the relaxation's first steps, and DFT finished it. No distortion of lower symmetry was looked for, except any that an order of spins or orbitals brings, so the crystal may be unstable against one.", "The values with spin–orbit coupling rest on a further run, with no atom moved. All the others leave it out.", "The hull is built from a list of measured and predicted phases of these elements, in the same method. Most of those were relaxed by a learned potential and then loosely by DFT, which in a few left the potential's cell as it was.", "In our tests the cohesive energies of 22 transition metals missed by 0.4 eV per atom on average, and a compound carries its elements' errors in proportion.", "The states at the Fermi level are averaged over about 0.1 eV.", "Our list of phases has no other structure of this formula, so none was compared."], "values": {"formation_energy_eV_per_atom": -1.093, "energy_above_hull_meV_per_atom": 0, "cohesive_energy_eV_per_atom": 5.35, "band_gap_eV": 0.0, "states_at_fermi_level_per_eV_per_atom": 0.39, "unenhanced_sommerfeld_coefficient_mJ_per_K2_per_mol_of_atoms": 0.91, "density_g_per_cm3": 8.78, "volume_Å3_per_atom": 16.85, "magnetic_order": "none", "formation_energy_with_spin_orbit_eV_per_atom": -1.093, "band_gap_with_spin_orbit_eV": 0.0, "states_at_fermi_level_with_spin_orbit_per_eV_per_atom": 0.38, "dimensions_of_bonding": 3, "is_polar": false, "nearest_neighbours_Å": {"Ni–As": 2.35, "Hf–Ni": 2.66, "Y–As": 2.93}, "neighbours": {"Y": "6 As at 2.93 Å, 6 Ni at 3.29 Å and 2 Hf at 3.72 Å [YAs₆ octahedron, angles 85 to 95°]", "Hf": "6 Ni at 2.66 Å, 6 As at 2.97 Å and 2 Y at 3.72 Å", "Ni": "3 As at 2.35 Å, 3 Hf at 2.66 Å, 1 Ni at 2.72 Å and 3 Y at 3.29 Å", "As": "3 Ni at 2.35 Å, 3 Y at 2.93 Å and 3 Hf at 2.97 Å"}, "shortest_distances_of_other_pairs_Å": {"Y–Y": 3.96, "Hf–Hf": 3.96}, "lowest_mixture_of_other_formulas": [{"formula": "Hf3Ni7As4", "space_group": "C2/m", "share_of_atoms": 0.389, "formation_energy_eV_per_atom": -0.669, "structure_is_by_analogy": true}, {"formula": "YAs", "space_group": "Fm-3m", "share_of_atoms": 0.333, "formation_energy_eV_per_atom": -1.816, "structure_is_from": "the Materials Project"}, {"formula": "HfNiAs", "space_group": "P6_3/mmc", "share_of_atoms": 0.167, "formation_energy_eV_per_atom": -0.868, "structure_is_from": "Alexandria"}, {"formula": "HfNi3", "space_group": "R-3m", "share_of_atoms": 0.111, "formation_energy_eV_per_atom": -0.498, "structure_is_from": "the Materials Project"}], "energy_above_that_mixture_meV_per_atom": -28}, "structure": {"cell": {"a": 3.959, "c": 14.895}, "sites": [["Y", "2a", 0, 0, 0], ["Hf", "2b", 0, 0, 0.25], ["Ni", "4f", "1/3", "2/3", 0.1587], ["As", "4f", "1/3", "2/3", 0.6229]], "relaxed_in": "r²SCAN", "before_relaxation": {"source": "a calculated one from the Open Quantum Materials Database", "space_group": "P6_3/mmc", "cell": {"a": 3.989, "c": 14.872}, "sites": [["Y", "2a", 0, 0, 0], ["Hf", "2b", 0, 0, 0.25], ["Ni", "4f", "1/3", "2/3", 0.1592], ["As", "4f", "1/3", "2/3", 0.6225]]}}, "notes_on_the_results": {"notes": ["Through its 6 As, Y shares faces with 2 Hf, edges with 6 Y and 6 Ni, and corners with 12 Hf and 6 Ni. Through its 6 As, Hf shares faces with 2 Y, edges with 6 Hf and 6 Ni, and corners with 12 Y and 6 Ni. Through its 3 As, Ni shares edges with 3 Y and 3 Hf, and corners with 3 Y, 3 Hf and 6 Ni (Ni–As–Ni 115°).", "The formation energy is relative to hcp Y (ferromagnetic in r²SCAN, unlike the real metal; the moments lower that metal by about 40 meV per Y atom), hcp Hf, ferromagnetic fcc Ni and black As (not its usual form).", "The relaxed crystal is itself among the listed phases, one from OQMD.", "No lower state came from starting with parallel or opposed spins."]}, "run_times": {"relaxation_and_ground_state": ["The learned potential PET-OMat, first guess at the structure, which DFT may not use (12 atoms): 6 s on 4 vCPUs (Intel Xeon).", "r²SCAN single point, 10 runs (12 atoms): from 12 s (243 k-points, light settings) to 32 s (243 k-points, spin-polarised, light settings) on 4 vCPUs (AMD EPYC), summing to 3.6 min.", "r²SCAN single point, 2 runs (24 atoms, 150 k-points, spin-polarised, light settings): 29 to 33 s each on 16 vCPUs (AMD EPYC).", "r²SCAN relaxation (12 atoms, 300 k-points, 5 steps): 10 s on 16 vCPUs (AMD EPYC).", "r²SCAN single point with band energies (12 atoms, 300 k-points, bands at 123 k-points): 15 s on 16 vCPUs (AMD EPYC).", "r²SCAN single point with density of states (12 atoms, 128 k-points, 1,024-point k-mesh for the density of states): 27 s on 4 vCPUs (AMD EPYC).", "r²SCAN+SOC single point with density of states (12 atoms, 128 k-points, 1,024-point k-mesh for the density of states): 31 s on 16 vCPUs (AMD EPYC).", "Together these used 48 vCPU-minutes."]}}